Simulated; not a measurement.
{"formula": "Y6RuS4", "space_group": "Cmcm", "property": "band gap", "method": {"name": "HSE06, without phonons or spin–orbit coupling", "program": "dft", "known_error": "In our tests HSE06 closed several narrow gaps, of up to 0.3 eV, and an optical one of 0.75 eV. A zero can also be false where the real crystal has a lower symmetry."}, "notes": ["The calculation keeps the crystal's symmetry, so it could miss a gap that needs orbitals or charges to order, or atoms to pair."], "structure": {"cell": {"a": 3.846, "b": 12.871, "c": 20.173}, "sites": [["Y", "4a", 0, 0, 0], ["Y", "4c", 0, 0.1754, 0.25], ["Y", "8f", 0, 0.2714, 0.591], ["Y", "8f", 0, 0.439, 0.1672], ["Ru", "4c", 0, 0.8278, 0.25], ["S", "8f", 0, 0.0853, 0.1232], ["S", "8f", 0, 0.3593, 0.0376]], "relaxed_in": "r²SCAN", "starting_structure": "a guess, made by putting other elements into another crystal's structure, and relaxing or resizing it with learned potentials"}, "values": {"band_gap_eV": 0.0}, "ground_state": {"method": "r²SCAN", "program": "dft", "energy_above_hull_meV_per_atom": 0, "band_gap_eV": 0.0, "magnetic_order": "none"}, "run_times": {"this_property": ["HSE06 single point with band energies (22 atoms, 54 k-points, bands at 12 k-points): 81 s on 32 vCPUs (AMD EPYC).", "HSE06 single point (22 atoms, 54 k-points): 42 s on 32 vCPUs (Intel Xeon).", "Together these used 66 vCPU-minutes."]}}